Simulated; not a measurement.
{"formula": "K2LaAcO4", "space_group": "P2/m", "property": "electric field gradients and quadrupole couplings", "method": {"name": "r²SCAN", "program": "dft", "known_error": "In our tests on 74 crystals, 83 quadrupole couplings of various elements lay typically 10% from the measured ones, and within 25% four times in five, though small ones can be far off."}, "notes": ["The gradients are for atoms at rest. Vzz is the tensor's principal value of largest size. A coupling is the size of eQVzz/h, for the isotope's tabulated quadrupole moment Q (Stone, IAEA, INDC(NDS)-0833, 2021). A site's number counts its element's sites in the structure's order.", "We haven't compared a gradient at Ac with measurement, so the known error doesn't cover it.", "The values leave out spin–orbit coupling.", "The remaining notes are on the crystal's structure and ground state.", "The gap in r²SCAN is typically 20 to 30% too narrow, by our tests.", "With spin–orbit coupling a gap in r²SCAN is usually too narrow, so it needn't be nearer the real one than the gap without."], "caution": "Some of these results are doubtful; see the notes after them.", "structure": {"cell": {"a": 6.56, "b": 3.785, "c": 6.614, "beta": 109.29}, "sites": [["K", "1a", 0, 0, 0], ["K", "1e", 0.5, 0.5, 0], ["La", "1f", 0, 0.5, 0.5], ["Ac", "1g", 0.5, 0, 0.5], ["O", "2m", 0.2252, 0, 0.6943], ["O", "2n", 0.2606, 0.5, 0.3035]], "relaxed_in": "r²SCAN", "starting_structure": "a calculated one from the Alexandria database"}, "values": {"sites": {"K1": {"Vzz_1e21_V_per_m2": -1.9, "asymmetry": 0.31, "isotope": "39K", "quadrupole_coupling_size_MHz": 2.76, "highest_NQR_line_MHz": 1.4}, "K2": {"Vzz_1e21_V_per_m2": -1.4, "asymmetry": 0.28, "isotope": "39K", "quadrupole_coupling_size_MHz": 2.04, "highest_NQR_line_MHz": 1.03}, "La": {"Vzz_1e21_V_per_m2": 17.0, "asymmetry": 0.13, "Vzz_axis": "at 66° to its shortest bond (to O)", "isotope": "139La", "quadrupole_coupling_size_MHz": 84.6, "highest_NQR_line_MHz": 18.1}, "Ac": {"Vzz_1e21_V_per_m2": 45.7, "asymmetry": 0.23}, "O1": {"Vzz_1e21_V_per_m2": 1.02, "asymmetry": 0.82, "isotope": "17O", "quadrupole_coupling_size_MHz": 0.632, "highest_NQR_line_MHz": 0.172}, "O2": {"Vzz_1e21_V_per_m2": 1.34, "asymmetry": 0.46, "isotope": "17O", "quadrupole_coupling_size_MHz": 0.83, "highest_NQR_line_MHz": 0.24}}}, "ground_state": {"method": "r²SCAN", "program": "dft", "energy_above_hull_meV_per_atom": 5, "magnetic_order": "none"}, "notes_on_the_results": {"notes": ["Where the asymmetry is near 1, Vzz's sign and axis say little."]}, "run_times": {"this_property": ["r²SCAN single point with electric field gradients (8 atoms, 250 k-points): 18 s on 4 vCPUs (Intel Xeon)."]}}